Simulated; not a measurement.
{"formula": "C18H18N2O8", "space_group": "P-1", "property": "refractive index and optical absorption", "method": {"name": "r²SCAN+rVV10 by independent particles, moved to HSE06's gap, without excitons, local fields, phonons or spin–orbit coupling", "program": "dft", "known_error": "In our tests on 54 crystals with direct gaps over 1.2 eV, it missed the refractive index measured below the gap by 3% on average, while Abbe numbers were about a quarter too high, and absorption near the edge was often only half the measured."}, "notes": ["Local fields would lower the index and the absorption most for light polarised perpendicular to its chains.", "Coordinates of k are in the reciprocal axes of the conventional cell.", "The remaining notes are on the crystal's structure and ground state.", "The gap in r²SCAN+rVV10 is typically 20 to 30% too narrow, by our tests."], "values": {"refractive_index_at_long_wavelengths": 1.72, "electronic_permittivity": 2.96, "refractive_index_at_589_nm": 1.76, "refractive_index_at_589_nm_by_polarisation": {"at 24° from b": 1.54, "nearly perpendicular to the ab plane": 1.83, "at 37° from a": 1.88}, "birefringence_at_long_wavelengths": 0.311, "birefringence_at_589_nm": 0.347, "abbe_number": 27, "onset_of_direct_absorption_at_1_per_μm_eV": 4.35, "onset_above_band_gap_eV": 0.28, "onset_of_direct_absorption_at_10_per_μm_eV": 4.7, "direct_absorption_at_589_nm_per_μm": 0, "efficiency_of_an_ideal_solar_cell_0.5_μm_thick_by_direct_absorption_percent": 0.0}, "structure": {"cell": {"a": 5.387, "b": 6.792, "c": 11.739, "alpha": 74.96, "beta": 82.71, "gamma": 76.67}, "sites": [["C", "2i", 0.0368, 0.22, 0.0034], ["C", "2i", 0.0764, 0.6182, 0.1859], ["C", "2i", 0.1442, 0.9711, 0.4791], ["C", "2i", 0.1791, 0.9897, 0.3461], ["C", "2i", 0.1947, 0.6879, 0.9483], ["C", "2i", 0.2525, 0.7544, 0.5498], ["C", "2i", 0.3117, 0.5189, 0.1451], ["C", "2i", 0.3758, 0.5524, 0.0234], ["C", "2i", 0.4439, 0.8969, 0.3018], ["H", "2i", 0.0222, 0.5965, 0.2799], ["H", "2i", 0.0451, 0.914, 0.3191], ["H", "2i", 0.134, 0.1532, 0.2981], ["H", "2i", 0.1818, 0.1156, 0.0594], ["H", "2i", 0.23, 0.7224, 0.8531], ["H", "2i", 0.2452, 0.0752, 0.5028], ["H", "2i", 0.269, 0.4673, 0.5585], ["H", "2i", 0.3367, 0.1419, 0.8413], ["H", "2i", 0.4412, 0.4198, 0.2096], ["O", "2i", 0.193, 0.6058, 0.5105], ["O", "2i", 0.369, 0.721, 0.6375], ["O", "2i", 0.391, 0.2146, 0.6328], ["O", "2i", 0.4798, 0.9438, 0.1868], ["N", "2i", 0.0952, 0.2534, 0.8867]], "relaxed_in": "r²SCAN+rVV10", "starting_structure": "a measured one from the Crystallography Open Database"}, "ground_state": {"method": "r²SCAN+rVV10", "program": "dft", "energy_above_hull_meV_per_atom": 178, "magnetic_order": "none"}, "notes_on_the_results": {"notes": ["Every transition is moved up by 1.11 eV, which makes the least direct gap 4.07 eV, as in HSE06. That is also its band gap, to within 0.02 eV.", "The transition across r²SCAN+rVV10's least direct gap, at the zone-boundary point k = (0.5, 0.5, 0.5), is forbidden or nearly so: its Kane energy 2|p|²/m is under 0.01 eV. The first transition at that point whose mean Kane energy is 1 eV or more lies 0.66 eV higher.", "Some polarisation reaches 1 per μm at 4.09 eV, and at 4.81 eV all of them do, a spread of 0.72 eV. The first polarisation lies at 34° from c and the last at 23° from b, 70° apart. In between, the strongest absorption falls back to 1.3 per μm, at 4.54 eV.", "Up to 11 eV, the mean ε₂, smoothed by 0.1 eV, has peaks of 3.8 at 5.1 eV, 2.3 at 7.0 eV, 2.2 at 8.0 eV and 1.3 at 9.6 eV.", "The onsets share the error of HSE06's gap. In our tests on crystals other than halides to which it gave 4 to 6 eV, HSE06 missed 14 measured band gaps by 0.4 eV on average, nearly always too narrow, and 28 edges of absorption by as much, either way."]}, "run_times": {"this_property": ["HSE06 single point with band energies (46 atoms, 30 k-points, bands at 6 k-points): 23 s on 32 vCPUs (AMD EPYC).", "r²SCAN+rVV10 single point with independent-particle optics (46 atoms, 40 k-points, 20-point k-mesh for the optics, 178 bands, k·p interpolation between the k-points): 33 s on 16 vCPUs (AMD EPYC).", "r²SCAN+rVV10 single point with independent-particle optics (46 atoms, 40 k-points, 1 k-point for the optics, 63 empty bands): 19 s on 16 vCPUs (AMD EPYC).", "Together these used 26 vCPU-minutes."]}}